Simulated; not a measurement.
{"formula": "Ba2MgAu7", "space_group": "P-4m2", "property": "Bader charges", "method": {"name": "r²SCAN, with Bader's analysis of the density", "program": "our DFT code", "known_error": "In our tests on over 100 crystals, our DFT code's and VASP's mean charges of an element differed by 0.01 e in the median, and by about 0.3 e at most, in perchlorates, where our DFT code's match a calculation with all the electrons."}, "notes": ["Sites are numbered by element in the order of the structure's list, and are given only where an element's atoms differ by 0.05 e or more.", "A Bader charge is not an oxidation state: in a salt it's usually smaller, and in an alloy it also counts how the atoms share the space.", "Our own script averages the atoms' charges, and gives any maximum of the density on a bond between two like atoms of a non-metal or metalloid to those atoms.", "Electrons between the atoms, as in an electride, count as an atom's unless the density has a maximum there.", "The values leave out spin–orbit coupling."], "structure": {"cell": {"a": 4.461, "c": 12.217}, "sites": [["Ba", "2g", 0, 0.5, 0.2655], ["Mg", "1a", 0, 0, 0], ["Au", "1b", 0.5, 0.5, 0], ["Au", "1c", 0.5, 0.5, 0.5], ["Au", "1d", 0, 0, 0.5], ["Au", "2g", 0, 0.5, 0.64], ["Au", "2g", 0, 0.5, 0.8623]], "relaxed_in": "r²SCAN", "starting_structure": "a calculated one from the Alexandria database"}, "values": {"mean_charges_e": {"Ba": 1.38, "Mg": 1.53, "Au": -0.61}, "charges_of_unlike_sites_e": {"Au1": -0.69, "Au2": -0.3, "Au3": -0.31, "Au4": -0.5, "Au5": -1.0}, "mean_basin_volumes_Å3": {"Ba": 25.8, "Mg": 7.7, "Au": 26.3}}, "ground_state": {"method": "r²SCAN", "program": "our DFT code", "energy_above_hull_meV_per_atom": 82, "magnetic_order": "none"}, "run_times": {"this_property": ["Our DFT code, r²SCAN single point with Bader charges (10 atoms, 384 k-points): 76 s on 4 vCPUs (Intel Xeon)."]}}